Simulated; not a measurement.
{"formula": "CdAs2", "space_group": "P2_1/c", "property": "band gap under pressure", "method": {"name": "r²SCAN+rVV10, from cells of slightly less and more volume with the shape and atoms relaxed, at 0 K", "program": "dft", "known_error": "In our tests of r²SCAN on nine mostly stiff crystals without moments, the gap's dE/d ln V was on average 1.0 eV from the measured one and its dE/dP 7 meV per GPa, though a soft crystal's error per GPa can be many times that."}, "caution": "The crystal's structure or ground state is in some doubt; see the notes after the results.", "structure": {"cell": {"a": 9.915, "b": 7.981, "c": 8.391, "beta": 102.24}, "sites": [["Cd", "4e", 0.0718, 0.2465, 0.3889], ["Cd", "4e", 0.3924, 0.6008, 0.2264], ["As", "4e", 0.0872, 0.7396, 0.9001], ["As", "4e", 0.2359, 0.5162, 0.4412], ["As", "4e", 0.2476, 0.5083, 0.9283], ["As", "4e", 0.3741, 0.567, 0.7145]], "relaxed_in": "r²SCAN+rVV10", "starting_structure": "a guess, made by putting other elements into another crystal's structure, and relaxing or resizing it with learned potentials"}, "values": {"gap_slope_with_pressure_meV_per_GPa": 42.4, "gap_slope_with_log_volume_eV": -2.11, "least_direct_gap_slope_with_log_volume_eV": -2.11, "hydrostatic_bulk_modulus_GPa": 49.7}, "ground_state": {"method": "r²SCAN+rVV10", "program": "dft", "energy_above_hull_meV_per_atom": 24, "band_gap_eV": 0.23, "magnetic_order": "none"}, "notes_on_the_results": {"notes": ["With 1% less and more volume (steps of 0.01 in ln V), and the shape and atoms relaxed, the pressure changes by +0.50 and −0.49 GPa, which is a bulk modulus of 49.7 GPa. Each 1% of volume changes a by 0.20%, b by 0.44% and c by 0.37%, and the angles too.", "The r²SCAN+rVV10 gap changes by +22 meV when squeezed and by −20 meV when stretched, so dE/d ln V is −2.11 eV and dE/dP is 42.4 meV per GPa.", "The gap stays direct, so the least direct gap has nearly the same slope.", "The remaining notes are on the crystal's structure and ground state.", "The crystal lies 24 meV per atom above another structure of this formula, one from the Materials Project in space group I4_122.", "In r²SCAN+rVV10, a gap as narrow as this crystal's is often half the real one, or less."]}, "run_times": {"this_property": ["r²SCAN+rVV10 relaxation in a fixed cell, 7 runs (24 atoms, 60 k-points): from 22 s (1 step) to 2.0 min (4 steps) on 16 vCPUs (Intel Xeon), summing to 9.7 min.", "r²SCAN+rVV10 single point with band energies, 3 runs (24 atoms, 40 k-points): from 51 s (bands at 99 k-points) to 97 s (bands at 96 k-points) on 16 vCPUs (Intel Xeon), summing to 3.6 min.", "Together these used 3.5 vCPU-hours."]}}